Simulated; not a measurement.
{"subject": "A step of wet etching: the Si–O bond of Si(OH)F₂–OSi(OH)₃, attacked in water by HF with HCl, with 3 further water molecules", "context": "The cluster is a free molecule that stands for one site of SiO₂, with no lattice to hold it. The etchant is met in HF–HCl cleans. Clusters and etchants are crossed systematically, so this needn't be a workable etch, and one step's rate isn't a film's etch rate.", "cluster_smiles": "O[Si](O)(O)[O:2][Si:1](O)(F)F", "etchant_smiles": "[FH:3].Cl", "numbered_atoms": "1 is the centre, 2 leaves it, and 3 or an atom like it attacks. Protons on N, O, S and halogens are free to move, so the names are of the starting forms.", "total_charge": 0, "method": {"search": "A learned potential (OrbMol-v2), with a correction for the solvent that we fitted to DFT, searched at random for the complexes, intermediates and saddles, with protons passing directly or by way of the other molecules. It kept only paths on which the named etchant breaks the named bond, though a water may bind the centre too, and which leave the cluster's other bonds whole. So an attack by another of the molecules, on another bond or on a capping group may be faster. Most of that search ran on a quicker network that we taught to copy the potential, which then refined the lowest. All structures are closed shells, so no path by way of radicals, or of the solid's own electrons and holes, was searched.", "structures_and_vibrations": "B3LYP-D4 in PySCF, in a C-PCM continuum of water with SMD's radii (but at least 2 Å for metals), then converged the lowest candidates, followed each saddle downhill to both its ends by relaxations in short steps, and gave the vibrations, by differences of its forces. Its basis is def2-SVP on H to F, and def2-TZVP on heavier atoms without the main groups' f functions, with diffuse functions on N, chalcogens and halogens. Every structure, vibration and energy here is from DFT or beyond. ", "energies": "Final energies are single points by PySCF, in the def2-TZVPD basis with density fitting, in SMD's continuum of water at 25 °C, with SMD18's radii for Br and I and at least 2 Å for each metal. Elements past Kr have def2's scalar-relativistic core potentials, and there is no other relativity, no spin–orbit coupling and no counterpoise correction. The second continuum is C-PCM, with 1.2 times the van der Waals radii (1.32 Å for H, and at least 2.4 Å for metals) and no surface tensions. The values in a vacuum are on the same structures. There most ions with two or more negative charges don't bind their last electrons, which only the basis holds in. CCSD(T) is a composite estimate of its basis limit in a vacuum, with ωB97M-V's solvation energy added: Hartree–Fock in quadruple zeta, MP2's correlation extrapolated from triple and quadruple zeta (both by PySCF), and Psi4's DLPNO-CCSD(T) less its local MP2 in triple zeta, with its normal cut-offs, but for a tight one on pairs and looser ones on triples. The bases are jun-cc-pV(n+d)Z for H, B to F and Al to Cl, cc-pwCVnZ for the d block, and aug-cc-pwCVnZ less its highest diffuse shell for the heavier p block, with core potentials from Cu on. The d block's outer cores and the heavier p block's d shells are correlated, and other cores are frozen. On 14 small reactions of ours, the local approximation was 0.014 eV (0.6% of their mean size) from canonical CCSD(T) on average, and at most 0.04 eV (3%), and bound every complex a little too weakly.", "charges_and_bond_orders": "Charges, Wiberg's bond orders (both in intrinsic atomic orbitals) and frontier levels are ωB97M-V's in SMD. Atoms are numbered by their lines in that point's own structure, and angles are in degrees.", "free_energies": "A free energy adds to each method's energy the zero-point and thermal terms of a rigid rotor and harmonic oscillator, with Grimme's free-rotor entropy for soft modes, at 1 mol/L. Each state is the lowest arrangement that was found for it, with no symmetry number or entropy of conformers, so values are for one bond. Changes of conformer and of hydrogen bonds, the moves of protons away from an intermediate's centre or within the reactants' and products' complexes, and a metal's uptake of water are all taken to be fast.", "barriers_and_rates": "The barrier is the largest rise in free energy along the path, from the separate reactants, their complex, or any intermediate that is reached before that rise's top. B3LYP-D4, with estimated thermal terms, judges which minima off the path are so reached. But where such a minimum seemed deep enough to raise the barrier, and its way in lay within about 30 kJ/mol of that top, ωB97M-V at 25 °C settles it for all methods. Every method's barrier is along the path that is lowest by ωB97M-V, which needn't be its own lowest. Rates are Eyring's, with no tunnelling or recrossing. The continuum is that of pure water at 25 °C at every temperature, which is a rough stand-in for a hot or concentrated bath, and its own entropy is counted in the energy. Bringing molecules together costs a gas's entropy here, so a barrier from the separate reactants probably grows too fast with temperature, by roughly 15 kJ/mol in 100 K, and these rates give no reliable activation energy."}, "known_errors": "These calculations missed their check against measurements, in every method. On 31 measured rates of molecules in water, ωB97M-V's barriers are 13 kJ/mol (17%) off on average, which is over a hundredfold in rate. It orders 49 of 53 clearly different pairs of molecules' rates rightly, but its differences are about as far off as the measured ones are large. Against 19 etch rates of Si, Ge and their compounds, each taken as one site's barrier, it's 27 kJ/mol (30%) off, and orders only 16 of 21 clear pairs rightly, so it doesn't predict selectivities. Its 22 activation energies are 30 kJ/mol (51%) too low on average. No molecule tested an oxidation, fluoride's attack on Si, or any bond of Si or Ge but Si–O, and nothing tested HfO₂, ZrO₂, a low-k film or any III–V compound but AlN. For Si–O bonds, ωB97M-V's barriers are 13 kJ/mol (19%) too high on average for four methylsiloxanes with H₃O⁺ and OH⁻, but 30 (30%) too low against six etch rates of silica. In our own tests, three new searches in place of the one, with an earlier and less thorough way of following them up, moved 102 barriers by 4 kJ/mol (6%) on average, 13 of them by over 10, and by at most 26. Converging and vibrating the structures again in a triple-zeta basis on every atom moved 21 smaller cases' barriers by 1.2 kJ/mol (1.4%) on average, and by at most 4. The forces leave out the grid's response. Adding it, on a finer grid, moved 34 structures' free energies by 0.3 kJ/mol on average (0.4% of a typical barrier), and by at most 3.", "separate_reactants": {"about": "The zero of every level is the cluster alone at 1 mol/L, and the etchant together with its waters at 1 mol/L, each in the continuum. That leaves out the coming together of Cl⁻, H₃O⁺ and HF from a dilute bath, whose free energy is +45 kJ/mol by ωB97M-V at 1 mol/L, from three waters round each.", "cluster": {"centre": "Si6", "centre's_charge": 2.1, "centre's_neighbours": [{"atoms": "Si6–O5", "group": "O(Si), which leaves", "length_ang": 1.592, "bond_order": 0.76, "charge": -1.03, "hydrogen_bonds_accepted": 0}, {"atoms": "Si6–O7", "group": "OH", "length_ang": 1.607, "bond_order": 0.8, "charge": -0.91, "hydrogen_bonds_accepted": 0, "angle_from_the_leaving_atom": 111}, {"atoms": "Si6–F8", "group": "F", "length_ang": 1.597, "bond_order": 0.64, "charge": -0.58, "hydrogen_bonds_accepted": 0, "angle_from_the_leaving_atom": 110}, {"atoms": "Si6–F9", "group": "F", "length_ang": 1.595, "bond_order": 0.65, "charge": -0.57, "hydrogen_bonds_accepted": 0, "angle_from_the_leaving_atom": 109}], "highest_filled_eV": -11.676, "lowest_empty_eV": 0.455}, "etchant_with_its_waters": {"molecules": "Cl⁻ + HF + H₃O⁺ + 2 H₂O", "highest_filled_eV": -9.801, "imaginary_modes_counted_as_real_per_cm": ["38i"]}}, "mechanism": "associative: the centre takes a new group, and the bond breaks afterwards", "lowest_path_found": [{"point": "the reactants' complex", "molecules": "Si₂H₄O₅F₂ + F⁻ + Cl⁻ + 2 H₃O⁺ + H₂O", "free_energy_at_25_C_kJ_per_mol": {"PBE0-D3(BJ)": 11.8, "r²SCAN-D4": 9.6, "LC-ωPBE-D3(BJ)": 18.1, "ωB97M-V in C-PCM": 21.0}, "energy_without_thermal_terms_by_ωB97M-V_kJ_per_mol": -56.7, "centre": "Si6", "centre's_charge": 2.08, "centre's_neighbours": [{"atoms": "Si6–O5", "group": "O(Si), which leaves", "length_ang": 1.595, "bond_order": 0.74, "charge": -1.02, "hydrogen_bonds_accepted": 0}, {"atoms": "Si6–O7", "group": "OH", "length_ang": 1.596, "bond_order": 0.83, "charge": -0.93, "hydrogen_bonds_accepted": 0, "angle_from_the_leaving_atom": 115}, {"atoms": "Si6–F8", "group": "F", "length_ang": 1.597, "bond_order": 0.64, "charge": -0.58, "hydrogen_bonds_accepted": 0, "angle_from_the_leaving_atom": 110}, {"atoms": "Si6–F9", "group": "F", "length_ang": 1.599, "bond_order": 0.64, "charge": -0.58, "hydrogen_bonds_accepted": 0, "angle_from_the_leaving_atom": 108}]}, {"point": "saddle 1", "what": "Between the two ends of its descents, Si6–F10 forms.", "unstable_mode_per_cm": "238i", "that_mode_mostly_changes": ["Si6–F10"], "free_energy_at_25_C_kJ_per_mol": {"ωB97M-V": 36.4, "PBE0-D3(BJ)": 36.8, "r²SCAN-D4": 32.6, "LC-ωPBE-D3(BJ)": 40.4, "ωB97M-V in C-PCM": 36.1}, "energy_without_thermal_terms_by_ωB97M-V_kJ_per_mol": -37.5, "centre": "Si6", "centre's_charge": 2.05, "centre's_neighbours": [{"atoms": "Si6–O5", "group": "O(Si), which leaves", "length_ang": 1.606, "bond_order": 0.72, "charge": -1.02, "hydrogen_bonds_accepted": 0}, {"atoms": "Si6–O7", "group": "OH", "length_ang": 1.632, "bond_order": 0.75, "charge": -0.88, "hydrogen_bonds_accepted": 1, "angle_from_the_leaving_atom": 120}, {"atoms": "Si6–F8", "group": "F", "length_ang": 1.624, "bond_order": 0.59, "charge": -0.6, "hydrogen_bonds_accepted": 0, "angle_from_the_leaving_atom": 102}, {"atoms": "Si6–F9", "group": "F", "length_ang": 1.599, "bond_order": 0.64, "charge": -0.57, "hydrogen_bonds_accepted": 0, "angle_from_the_leaving_atom": 114}, {"atoms": "Si6–F10", "group": "F", "length_ang": 2.273, "bond_order": 0.19, "charge": -0.61, "hydrogen_bonds_accepted": 1, "angle_from_the_leaving_atom": 83}]}, {"point": "intermediate 1", "what": "an adduct", "molecules": "Si₂H₄O₅F₃⁻ + Cl⁻ + 2 H₃O⁺ + H₂O", "free_energy_at_25_C_kJ_per_mol": {"ωB97M-V": 15.2, "PBE0-D3(BJ)": 15.9, "r²SCAN-D4": 13.0, "LC-ωPBE-D3(BJ)": 18.3, "ωB97M-V in C-PCM": 18.7}, "energy_without_thermal_terms_by_ωB97M-V_kJ_per_mol": -67.4, "centre": "Si6", "centre's_charge": 2.02, "centre's_neighbours": [{"atoms": "Si6–O5", "group": "O(Si), which leaves", "length_ang": 1.651, "bond_order": 0.66, "charge": -1.02, "hydrogen_bonds_accepted": 0}, {"atoms": "Si6–O7", "group": "OH", "length_ang": 1.679, "bond_order": 0.67, "charge": -0.86, "hydrogen_bonds_accepted": 1, "angle_from_the_leaving_atom": 121}, {"atoms": "Si6–F8", "group": "F", "length_ang": 1.69, "bond_order": 0.52, "charge": -0.64, "hydrogen_bonds_accepted": 0, "angle_from_the_leaving_atom": 93}, {"atoms": "Si6–F9", "group": "F", "length_ang": 1.63, "bond_order": 0.61, "charge": -0.59, "hydrogen_bonds_accepted": 0, "angle_from_the_leaving_atom": 117}, {"atoms": "Si6–F10", "group": "F", "length_ang": 1.74, "bond_order": 0.46, "charge": -0.6, "hydrogen_bonds_accepted": 1, "angle_from_the_leaving_atom": 90}]}, {"point": "saddle 2", "what": "Between the two ends of its descents, H18 moves from O12 to O5.", "unstable_mode_per_cm": "279i", "that_mode_mostly_changes": ["O12–H18", "O5–H18"], "free_energy_at_25_C_kJ_per_mol": {"ωB97M-V": 22.7, "PBE0-D3(BJ)": 26.1, "r²SCAN-D4": 18.5, "LC-ωPBE-D3(BJ)": 27.8, "ωB97M-V in C-PCM": 29.8}, "energy_without_thermal_terms_by_ωB97M-V_kJ_per_mol": -53.5, "centre": "Si6", "centre's_charge": 2.04, "centre's_neighbours": [{"atoms": "Si6–O5", "group": "OH(Si), which leaves", "length_ang": 1.834, "bond_order": 0.44, "charge": -0.9, "hydrogen_bonds_accepted": 0}, {"atoms": "Si6–O7", "group": "OH", "length_ang": 1.663, "bond_order": 0.69, "charge": -0.85, "hydrogen_bonds_accepted": 1, "angle_from_the_leaving_atom": 87}, {"atoms": "Si6–F8", "group": "F", "length_ang": 1.627, "bond_order": 0.6, "charge": -0.58, "hydrogen_bonds_accepted": 0, "angle_from_the_leaving_atom": 88}, {"atoms": "Si6–F9", "group": "F", "length_ang": 1.621, "bond_order": 0.61, "charge": -0.59, "hydrogen_bonds_accepted": 0, "angle_from_the_leaving_atom": 88}, {"atoms": "Si6–F10", "group": "F", "length_ang": 1.668, "bond_order": 0.56, "charge": -0.63, "hydrogen_bonds_accepted": 0, "angle_from_the_leaving_atom": 179}], "other_changing_bonds": [{"atoms": "O5–H18", "length_ang": 1.146, "bond_order": 0.47}, {"atoms": "O12–H18", "length_ang": 1.282, "bond_order": 0.35}]}, {"point": "intermediate 2", "what": "an adduct", "molecules": "Si₂H₅O₅F₃ + Cl⁻ + H₃O⁺ + 2 H₂O", "free_energy_at_25_C_kJ_per_mol": {"ωB97M-V": 22.7, "PBE0-D3(BJ)": 26.9, "r²SCAN-D4": 19.7, "LC-ωPBE-D3(BJ)": 28.4, "ωB97M-V in C-PCM": 28.4}, "energy_without_thermal_terms_by_ωB97M-V_kJ_per_mol": -54.6, "centre": "Si6", "centre's_charge": 2.04, "centre's_neighbours": [{"atoms": "Si6–O5", "group": "OH(Si), which leaves", "length_ang": 1.849, "bond_order": 0.42, "charge": -0.88, "hydrogen_bonds_accepted": 0}, {"atoms": "Si6–O7", "group": "OH", "length_ang": 1.66, "bond_order": 0.7, "charge": -0.86, "hydrogen_bonds_accepted": 1, "angle_from_the_leaving_atom": 87}, {"atoms": "Si6–F8", "group": "F", "length_ang": 1.625, "bond_order": 0.6, "charge": -0.58, "hydrogen_bonds_accepted": 0, "angle_from_the_leaving_atom": 87}, {"atoms": "Si6–F9", "group": "F", "length_ang": 1.619, "bond_order": 0.61, "charge": -0.59, "hydrogen_bonds_accepted": 0, "angle_from_the_leaving_atom": 88}, {"atoms": "Si6–F10", "group": "F", "length_ang": 1.665, "bond_order": 0.56, "charge": -0.62, "hydrogen_bonds_accepted": 0, "angle_from_the_leaving_atom": 179}]}, {"point": "saddle 3", "what": "Between the two ends of its descents, Si6–O5 breaks.", "unstable_mode_per_cm": "121i", "that_mode_mostly_changes": ["O5–Si6"], "free_energy_at_25_C_kJ_per_mol": {"ωB97M-V": 27.7, "PBE0-D3(BJ)": 34.0, "r²SCAN-D4": 28.1, "LC-ωPBE-D3(BJ)": 38.2, "ωB97M-V in C-PCM": 32.6}, "energy_without_thermal_terms_by_ωB97M-V_kJ_per_mol": -51.8, "centre": "Si6", "centre's_charge": 2.07, "centre's_neighbours": [{"atoms": "Si6–O5", "group": "OH(Si), which leaves", "length_ang": 2.177, "bond_order": 0.25, "charge": -0.87, "hydrogen_bonds_accepted": 0}, {"atoms": "Si6–O7", "group": "OH", "length_ang": 1.618, "bond_order": 0.8, "charge": -0.9, "hydrogen_bonds_accepted": 0, "angle_from_the_leaving_atom": 85}, {"atoms": "Si6–F8", "group": "F", "length_ang": 1.603, "bond_order": 0.63, "charge": -0.57, "hydrogen_bonds_accepted": 0, "angle_from_the_leaving_atom": 82}, {"atoms": "Si6–F9", "group": "F", "length_ang": 1.606, "bond_order": 0.62, "charge": -0.57, "hydrogen_bonds_accepted": 0, "angle_from_the_leaving_atom": 81}, {"atoms": "Si6–F10", "group": "F", "length_ang": 1.625, "bond_order": 0.6, "charge": -0.6, "hydrogen_bonds_accepted": 0, "angle_from_the_leaving_atom": 178}]}, {"point": "the products' complex", "molecules": "SiH₄O₄ + SiHOF₃ + Cl⁻ + H₃O⁺ + 2 H₂O", "free_energy_at_25_C_kJ_per_mol": {"ωB97M-V": 14.6, "PBE0-D3(BJ)": 14.0, "r²SCAN-D4": 12.4, "LC-ωPBE-D3(BJ)": 22.9, "ωB97M-V in C-PCM": 17.0}, "energy_without_thermal_terms_by_ωB97M-V_kJ_per_mol": -59.9, "centre": "Si6", "centre's_charge": 2.13, "centre's_neighbours": [{"atoms": "Si6–O5", "group": "OH(Si), which leaves", "length_ang": 3.495, "bond_order": 0, "charge": -0.92, "hydrogen_bonds_accepted": 0}, {"atoms": "Si6–O7", "group": "OH", "length_ang": 1.587, "bond_order": 0.84, "charge": -0.91, "hydrogen_bonds_accepted": 1}, {"atoms": "Si6–F8", "group": "F", "length_ang": 1.585, "bond_order": 0.66, "charge": -0.57, "hydrogen_bonds_accepted": 0}, {"atoms": "Si6–F9", "group": "F", "length_ang": 1.585, "bond_order": 0.66, "charge": -0.57, "hydrogen_bonds_accepted": 0}, {"atoms": "Si6–F10", "group": "F", "length_ang": 1.593, "bond_order": 0.64, "charge": -0.56, "hydrogen_bonds_accepted": 1}]}], "barrier": {"at_25_C_kJ_per_mol": {"ωB97M-V": 36.4, "PBE0-D3(BJ)": 36.8, "r²SCAN-D4": 32.6, "LC-ωPBE-D3(BJ)": 40.4, "ωB97M-V in C-PCM": 36.1}, "range_over_the_methods_kJ_per_mol": 7.8, "that_range_as_percent_of_ωB97M-V's_barrier": 21, "by_ωB97M-V_it_runs": "from the separate reactants to saddle 1", "its_parts_by_ωB97M-V_kJ_per_mol": {"energy_in_a_vacuum": -64.6, "the_continuum": 27.1, "zero_point_energy": 14.7, "thermal_enthalpy": -2.4, "minus_T_times_entropy": 61.6}, "the_same_rise_by_the_structures'_B3LYP-D4_kJ_per_mol": 25.4}, "rates": [{"celsius": 25, "barrier_by_ωB97M-V_kJ_per_mol": 36.4, "log10_of_the_rate_per_second_with_1_mol_per_L_of_etchant_with_its_parts_together": {"ωB97M-V": 6.4, "PBE0-D3(BJ)": 6.3, "r²SCAN-D4": 7.1, "LC-ωPBE-D3(BJ)": 5.7, "ωB97M-V in C-PCM": 6.5}}, {"celsius": 80, "barrier_by_ωB97M-V_kJ_per_mol": 47.8, "log10_of_the_rate_per_second_with_1_mol_per_L_of_etchant_with_its_parts_together": {"ωB97M-V": 5.8, "PBE0-D3(BJ)": 5.7, "r²SCAN-D4": 6.4, "LC-ωPBE-D3(BJ)": 5.2, "ωB97M-V in C-PCM": 5.8}}], "other_minima": [{"point": "intermediate 3", "what": "an adduct", "molecules": "Si₂H₅O₅F₃ + Cl⁻ + H₃O⁺ + 2 H₂O", "free_energy_at_25_C_kJ_per_mol": {"ωB97M-V": -2.8, "PBE0-D3(BJ)": 0.3, "r²SCAN-D4": -1.4, "LC-ωPBE-D3(BJ)": 2.2, "ωB97M-V in C-PCM": 2.2}, "energy_without_thermal_terms_by_ωB97M-V_kJ_per_mol": -83.4, "centre": "Si6", "centre's_charge": 2.05, "centre's_neighbours": [{"atoms": "Si6–O5", "group": "O(Si), which leaves", "length_ang": 1.627, "bond_order": 0.69, "charge": -1.03, "hydrogen_bonds_accepted": 0}, {"atoms": "Si6–O7", "group": "OH₂", "length_ang": 1.889, "bond_order": 0.41, "charge": -0.7, "hydrogen_bonds_accepted": 0, "angle_from_the_leaving_atom": 91}, {"atoms": "Si6–F8", "group": "F", "length_ang": 1.621, "bond_order": 0.61, "charge": -0.59, "hydrogen_bonds_accepted": 0, "angle_from_the_leaving_atom": 119}, {"atoms": "Si6–F9", "group": "F", "length_ang": 1.621, "bond_order": 0.61, "charge": -0.59, "hydrogen_bonds_accepted": 0, "angle_from_the_leaving_atom": 118}, {"atoms": "Si6–F10", "group": "F", "length_ang": 1.661, "bond_order": 0.56, "charge": -0.62, "hydrogen_bonds_accepted": 0, "angle_from_the_leaving_atom": 96}]}], "net_reaction": {"about": "That bond's reaction with the neutral reagent, between separate molecules in the continuum with no explicit water, each at 1 mol/L but for water, which is pure. Against eight measured equilibria, ωB97M-V's net reactions are 28 kJ/mol (109%) too favourable for the four in which HF replaces a borate's OH, and 6 (47%) off on average for the rest. Against the NBS tables (Wagman et al., J. Phys. Chem. Ref. Data 11, Suppl. 2, 1982), ωB97M-V in SMD hydrates a lone HF 14 kJ/mol (43%) too weakly, and a water 4 kJ/mol (16%) too strongly, which by itself makes the side with HF too high.", "smiles": "F + O[Si](O)(O)O[Si](O)(F)F >> O[Si](F)(F)F + O[Si](O)(O)O", "free_energy_at_25_C_kJ_per_mol": {"ωB97M-V": -22.5, "PBE0-D3(BJ)": -21.0, "r²SCAN-D4": -25.7, "LC-ωPBE-D3(BJ)": -18.8, "CCSD(T)": -22.6, "ωB97M-V in C-PCM": -18.9}, "energy_without_thermal_terms_by_ωB97M-V_kJ_per_mol": -11.9}, "other_saddles_or_held_points": {"about": "These are the structures' own B3LYP-D4 energies, with no thermal terms, above the reactants' complex. None is on the paths above.", "list": [{"between": ["intermediate 3", "intermediate 1"], "is_a_saddle": true, "energy_kJ_per_mol": 14.2, "changing_bonds_ang": ["O–H 1.24", "O–H 1.18"]}, {"between": ["intermediate 1", "an adduct"], "is_a_saddle": true, "energy_kJ_per_mol": 38.5, "changing_bonds_ang": ["Si–O 2.78", "O–H 1.36", "O–H 1.09"]}, {"between": ["an adduct", "an adduct"], "is_a_saddle": true, "energy_kJ_per_mol": 40.8, "changing_bonds_ang": ["O–H 1.11", "O–H 1.16", "O–H 1.26", "O–H 1.34"]}, {"between": ["the products' complex", "an adduct"], "is_a_saddle": true, "energy_kJ_per_mol": 51.6, "changing_bonds_ang": ["O–Si 2.35", "O–H 1.31", "O–H 1.12"]}, {"between": ["the products' complex", "intermediate 1"], "is_a_saddle": true, "energy_kJ_per_mol": 51.7, "changing_bonds_ang": ["O–Si 2.19", "O–H 1.04", "O–H 1.50"]}, {"between": ["the products' complex", "an adduct"], "is_a_saddle": true, "energy_kJ_per_mol": 51.8, "changing_bonds_ang": ["O–Si 3.05"]}]}, "starts_in_the_search": 10487, "series": ["Si–OSi(OH)₃, with OH or F on the centre, in which what changes is the number of F groups on the centre", "M(OH)F₂–OM(OH)₃, in which what changes is the element M", "Si(OH)F₂–OSi(OH)₃ with each etchant"], "structures_ang": {"the separate cluster": ["O -1.873 1.685 -0.777", "Si -0.954 0.345 -0.823", "O -0.607 0.201 -2.406", "O -1.655 -0.974 -0.166", "O 0.406 0.544 0.062", "Si 1.476 0.082 1.145", "O 1.828 -1.475 0.961", "F 0.938 0.383 2.619", "F 2.775 0.997 1.005", "H -2.226 1.993 0.071", "H -0.064 -0.541 -2.711", "H -2.493 -1.302 -0.526", "H 2.450 -1.937 1.546"], "the reactants' complex": ["O -2.002 0.178 0.029", "Si -1.270 -0.406 -1.309", "O -2.428 -1.184 -2.141", "O -0.509 0.762 -2.165", "O -0.089 -1.422 -0.862", "Si 1.295 -2.177 -0.614", "O 2.066 -1.768 0.722", "F 2.262 -1.962 -1.867", "F 1.008 -3.750 -0.626", "F 0.887 -0.277 2.446", "Cl -1.614 3.042 0.785", "O -1.422 -0.903 2.326", "O 1.965 1.392 -1.085", "O 1.114 1.917 1.244", "H -1.916 1.157 0.248", "H -2.191 -1.702 -2.926", "H -1.017 1.464 -2.602", "H 1.631 -1.203 1.424", "H -1.739 -0.507 1.447", "H 0.188 2.312 1.119", "H -1.941 -0.494 3.042", "H -0.386 -0.620 2.432", "H 2.447 2.129 -1.492", "H 1.149 1.272 -1.622", "H 1.491 1.713 0.297", "H 1.017 1.038 1.750"], "saddle 1": ["O -2.680 0.082 0.303", "Si -1.758 -0.795 -0.732", "O -2.578 -2.008 -1.429", "O -1.131 0.106 -1.951", "O -0.514 -1.249 0.178", "Si 0.857 -1.867 0.742", "O 2.177 -0.923 0.911", "F 1.375 -2.747 -0.521", "F 0.648 -3.053 1.794", "F 0.300 -0.679 2.597", "Cl 0.443 3.299 0.857", "O -1.146 1.150 2.260", "O 2.983 0.422 -1.364", "O 0.888 1.788 -1.655", "H -3.522 0.474 0.020", "H -3.160 -2.579 -0.903", "H -1.661 0.304 -2.740", "H 2.136 -0.304 1.658", "H -0.440 0.266 2.431", "H 0.722 2.296 -0.787", "H -1.823 0.848 1.599", "H -0.623 1.881 1.807", "H 2.848 -0.070 -0.521", "H 3.768 0.976 -1.227", "H 0.124 1.150 -1.788", "H 1.769 1.232 -1.540"], "intermediate 1": ["O -2.069 0.595 0.100", "Si -1.730 -0.831 -0.655", "O -3.058 -1.709 -0.988", "O -1.046 -0.438 -2.090", "O -0.734 -1.574 0.358", "Si 0.799 -2.024 0.773", "O 2.125 -1.117 0.286", "F 0.967 -3.051 -0.559", "F 0.946 -3.297 1.780", "F 0.729 -1.005 2.181", "Cl 1.070 3.332 1.837", "O -0.755 1.080 2.294", "O 2.206 1.433 -0.188", "O 0.793 1.605 -2.271", "H -2.703 1.227 -0.272", "H -3.547 -2.144 -0.273", "H -0.920 -1.117 -2.771", "H 2.549 -1.456 -0.519", "H -0.169 0.263 2.330", "H 0.302 2.441 -2.314", "H -1.322 0.976 1.460", "H -0.136 1.888 2.154", "H 2.160 0.462 0.107", "H 1.829 2.034 0.531", "H 0.107 0.896 -2.251", "H 1.605 1.528 -1.041"], "saddle 2": ["O -1.282 0.022 -2.135", "Si -0.515 1.142 -1.262", "O -1.158 2.601 -1.582", "O 1.099 1.230 -1.533", "O -0.562 0.794 0.369", "Si -1.964 0.240 1.413", "O -1.241 -1.257 1.457", "F -2.955 0.726 0.218", "F -1.536 1.364 2.500", "F -3.260 -0.258 2.338", "Cl -0.266 -2.833 -2.456", "O 1.428 1.005 1.741", "O 0.793 -2.291 0.237", "O 2.646 -0.528 -0.085", "H -0.944 -0.910 -2.218", "H -2.120 2.694 -1.663", "H 1.419 1.556 -2.389", "H 0.388 0.936 0.994", "H -1.702 -1.930 1.984", "H 2.116 0.490 1.249", "H 1.749 1.920 1.795", "H 0.444 -2.515 -0.699", "H 1.556 -1.620 0.122", "H 0.027 -1.843 0.735", "H 3.539 -0.802 -0.345", "H 2.300 0.069 -0.788"], "intermediate 2": ["O -1.214 -0.142 -2.167", "Si -0.570 1.065 -1.314", "O -1.328 2.453 -1.684", "O 1.037 1.285 -1.531", "O -0.639 0.750 0.329", "Si -2.033 0.099 1.355", "O -1.194 -1.331 1.438", "F -3.011 0.487 0.118", "F -1.713 1.272 2.424", "F -3.311 -0.475 2.253", "Cl 0.070 -2.893 -2.390", "O 1.293 1.172 1.777", "O 0.981 -2.205 0.324", "O 2.690 -0.307 0.005", "H -0.789 -1.041 -2.221", "H -2.288 2.457 -1.818", "H 1.362 1.626 -2.379", "H 0.240 0.983 0.952", "H -1.611 -2.033 1.964", "H 2.038 0.713 1.321", "H 1.535 2.112 1.820", "H 0.688 -2.481 -0.617", "H 1.688 -1.472 0.215", "H 0.162 -1.816 0.782", "H 3.603 -0.525 -0.239", "H 2.314 0.247 -0.718"], "saddle 3": ["O 2.143 1.336 -0.915", "Si 0.710 0.808 -1.450", "O 0.896 0.616 -3.048", "O -0.525 1.835 -1.059", "O 0.285 -0.608 -0.707", "Si -1.107 -2.144 -1.372", "O 0.213 -3.067 -1.530", "F -1.750 -1.878 0.073", "F -1.462 -1.009 -2.452", "F -2.194 -3.242 -1.876", "Cl 2.108 2.089 2.096", "O -1.492 -0.084 2.460", "O -0.874 2.167 1.571", "O 1.052 -0.857 1.777", "H 2.221 1.627 0.028", "H 0.154 0.288 -3.579", "H -0.573 2.698 -1.503", "H 1.073 -2.667 -1.328", "H 1.619 -1.602 2.030", "H 0.099 2.242 1.832", "H -0.616 -0.528 2.353", "H 0.615 -0.757 0.239", "H -1.200 1.225 1.947", "H -0.866 2.093 0.570", "H 1.544 -0.034 2.011", "H -2.075 -0.545 1.834"], "the products' complex": ["O 2.362 1.698 -0.962", "Si 1.324 0.741 -1.770", "O 1.578 0.851 -3.375", "O -0.190 1.293 -1.362", "O 1.485 -0.844 -1.444", "Si -1.617 -2.261 -0.685", "O -1.135 -1.685 0.712", "F -0.697 -3.417 -1.259", "F -3.081 -2.850 -0.533", "F -1.721 -1.161 -1.833", "Cl 2.008 1.612 2.161", "O -0.722 2.176 1.047", "O -2.352 0.495 1.970", "O 1.344 -1.292 1.260", "H 2.324 1.725 0.024", "H 1.387 1.685 -3.828", "H -0.957 0.790 -1.681", "H -0.160 -1.541 0.973", "H 1.571 -0.423 1.678", "H -2.333 0.429 2.938", "H -0.571 1.885 0.090", "H 1.585 -1.101 -0.498", "H -1.404 1.498 1.468", "H -2.004 -0.361 1.636", "H 1.809 -1.977 1.766", "H 0.167 2.035 1.508"], "intermediate 3": ["O 1.048 0.132 2.474", "Si 0.967 1.316 1.364", "O 2.012 1.117 0.102", "O 1.384 2.722 2.073", "O -0.476 1.333 0.642", "Si -2.103 1.299 0.631", "O -2.085 -0.414 -0.164", "F -2.888 0.567 1.846", "F -2.856 1.757 -0.729", "F -2.321 2.795 1.321", "Cl -0.595 -2.351 1.621", "O -0.961 -0.333 -2.590", "O 1.467 -2.855 -0.640", "O 1.527 -0.622 -1.803", "H 0.571 -0.712 2.272", "H 2.966 1.195 0.261", "H 1.047 2.928 2.958", "H -1.612 -1.112 0.381", "H 0.589 -0.471 -2.144", "H -1.162 0.507 -3.037", "H 0.841 -2.759 0.121", "H -1.240 -1.031 -3.206", "H 2.322 -3.096 -0.247", "H -1.693 -0.439 -1.083", "H 1.720 0.078 -1.104", "H 1.531 -1.551 -1.319"]}, "run_times": ["search by a learned potential (OrbMol-v2) plus a model of solvation (26 atoms): 626 s on 32 vCPUs (AMD EPYC).", "convergence of saddles, with the descents to their ends, by B3LYP-D4 in C-PCM water, in PySCF, 10 runs (26 atoms): 463 to 1,536 s each on 16 vCPUs (AMD EPYC, Intel Xeon).", "relaxation of the lowest candidates by B3LYP-D4 in C-PCM water, in PySCF, 6 runs (26 atoms): 123 to 959 s each on 16 vCPUs (AMD EPYC, Intel Xeon).", "vibrations by B3LYP-D4 in C-PCM water, in PySCF, 8 runs (26 atoms): 532 to 936 s each on 32 vCPUs (AMD EPYC, Intel Xeon).", "def2-TZVPD single points in PySCF, in four functionals in SMD water, and in ωB97M-V also in C-PCM and a vacuum, 12 runs (26 atoms): 569 to 1,085 s each on 8 vCPUs (AMD EPYC, Intel Xeon).", "search by a learned potential (OrbMol-v2) plus a model of solvation, 2 runs (13 atoms): 153 to 255 s each on 16 vCPUs (AMD EPYC, Intel Xeon).", "relaxation of the lowest candidates by B3LYP-D4 in C-PCM water, in PySCF, 5 runs (2 to 13 atoms): 12 to 459 s each on 4 vCPUs (AMD EPYC).", "vibrations by B3LYP-D4 in C-PCM water, in PySCF (13 atoms): 144 s on 16 vCPUs (AMD EPYC).", "vibrations by B3LYP-D4 in C-PCM water, in PySCF, 4 runs (2 to 13 atoms): 7 to 166 s each on 4 vCPUs (AMD EPYC).", "search by a learned potential (OrbMol-v2) plus a model of solvation, 3 runs (2 to 9 atoms): 11 to 208 s each on 4 vCPUs (AMD EPYC).", "def2-TZVPD single points in PySCF, in four functionals in SMD water, and in ωB97M-V also in C-PCM and a vacuum, 5 runs (2 to 13 atoms): 11 to 222 s each on 4 vCPUs (AMD EPYC, Intel Xeon)."]}